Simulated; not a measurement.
{"material": "amorphous SiO₂/largely crystalline HfO₂ with an oxide layer of 75% Ca and 25% Ra", "family": "dipole layers between amorphous silica and largely crystalline hafnia", "design": {"dopant": "Ca", "codopant": "Ra", "share": 25}, "added_cations_1e14_per_cm2": {"Ca": 5.44, "Ra": 1.81}, "method": "Learned potentials made this structure. NEP89 quenched the two films, and PET-MAD relaxed them, and then, with every mass set to 25 u, melted the middle of the stack at 5000 K, held it at 3200 K for 4.5 ps, cooled it to 1400 K in 9 ps and then to 100 K, and relaxed it. r²SCAN at 500 eV (PAW, Γ point, dipole correction) then relaxed it for up to 12 steps, towards 0.12 eV/Å. Atoms tagged 0 stayed where the potentials put them, and those tagged 2 moved as one body. The undoped stacks' and crystalline oxides' values were calculated beforehand in the DFT code, with the same PAW files. A threshold shift is the vacuum step of a blank, which is the same stack with a layer of HfO₂, less this stack's.", "check_against_measurements": "This method missed its check: for six elements, differences between mean shifts were 0.32 V off, where 0.25 was allowed and predicting no change gives 0.44. That supports a large change's direction, and not its size. The other quantities are unchecked. No measured shift was compared for Ca. No measured shift was compared for Ra.", "limits": "There is no silicon channel, gate metal or fixed charge, and the layer was put at the interface by hand. The potentials have no explicit long-range electrostatics. PET-MAD's energies favour large dipoles more than r²SCAN's do, so it probably exaggerates differences between layers. The slab's free faces can set its gap. The melt's height is fixed by an assumed volume for each oxide, which the added thickness mostly repeats.", "note": "This is one small glass. Its step scatters from glass to glass by 0.6 to 1.2 V, depending on the layer, so only the mean of many is a prediction. A state's shares are as the DFT code divides it among the atoms, and another division would give other shares.", "zero_of_the_shifts": "The blank only adds HfO₂ to HfO₂, which should shift nothing, yet its vacuum step lies 0.26 ± 0.05 V from that of the stack with no layer, for an unknown cause. So the zero of these shifts is unsure by about that much, and those from the blank were mostly more negative than the measured ones.", "threshold_shift_of_all_cells_V": {"mean": -1.107, "standard_error": 0.083, "cells": 127, "mean_from_the_stack_with_no_layer": -0.846}, "r2SCAN": {"vacuum_step_hafnia_less_silica_eV": -1.564, "slab_gap_eV": 3.076, "highest_filled_state_shares": {"Si": 0.04, "O": 0.94, "Hf": 0.0, "Ca": 0.02, "Ra": 0.0}, "lowest_empty_state_shares": {"Si": 0.0, "O": 0.39, "Hf": 0.52, "Ca": 0.01, "Ra": 0.08}, "threshold_shift_V": -0.519, "largest_force_left_eV_per_angstrom": 0.091, "dopants": {"Ca": {"effective_coordination_number": 4.21, "oxygen_bond_angstrom": 2.321, "share_of_its_oxygens_on_Si": 0.73, "share_of_its_oxygens_on_Hf": 0.32}, "Ra": {"effective_coordination_number": 6.21, "oxygen_bond_angstrom": 2.804, "share_of_its_oxygens_on_Si": 0.29, "share_of_its_oxygens_on_Hf": 0.86}}, "Si_O_Si_bridges": 42, "oxygens_on_one_Si": 13, "O_O_bonds": 0}, "structure_from_the_learned_potentials": {"cell_angstrom": [10.5, 10.5, 29.0], "elements": "Si Si Si O O Si O Si O O O O O Si O Si O Si O O O Si O O Si O O O O O Si Si Si O Si Si O Si O O O O Si O Si O O O O O Si Si O O O Si Si O O O Si O O Si O O O O O O O O Hf O O O Hf O O O O O O O O O O O Hf Hf O O O O Hf O Hf Hf Hf Hf Hf O O O O Hf O Hf O Hf Hf O O O O Hf O O Hf O Hf Hf Hf O O Hf Hf O Hf Hf O O O O Hf O O O O O O O O O O O O Ca O Ca Ra O O Ca Ca Ca O Ra Ca O", "tags": "1000001001111010101000100000111111001100000110100011111111101111011010001222122122122221111112211121212112121222112111222112211122122121112212211111111111111111", "positions_angstrom": [[3.76, 6.636, 11.965], [4.351, 6.326, 8.808], [2.448, 8.462, 7.959], [2.838, 4.144, 6.119], [7.627, 9.33, 5.261], [5.653, 1.527, 7.708], [5.114, 0.823, 9.049], [7.677, 0.293, 5.955], [6.146, 0.677, 6.389], [3.443, 2.994, 14.715], [7.853, 8.21, 12.695], [1.666, 4.577, 13.825], [4.91, 7.807, 11.724], [7.079, 5.138, 6.061], [6.224, 10.119, 11.997], [1.261, 4.443, 6.368], [1.125, 3.448, 10.419], [0.442, 7.311, 6.309], [3.79, 10.042, 10.977], [1.574, 8.473, 6.575], [0.241, 3.421, 5.567], [9.214, 2.897, 5.884], [8.701, 5.584, 12.134], [8.537, 1.519, 5.224], [8.112, 7.9, 5.891], [5.745, 7.101, 8.649], [7.882, 7.853, 7.512], [10.353, 6.924, 7.76], [9.265, 4.263, 9.828], [4.468, 8.545, 15.953], [0.209, 7.373, 9.356], [9.478, 1.258, 11.271], [8.543, 6.848, 13.22], [0.748, 5.916, 9.939], [7.291, 6.694, 8.501], [4.309, 4.074, 6.797], [8.953, 4.703, 16.178], [7.65, 9.814, 12.761], [3.362, 9.729, 8.307], [4.557, 2.524, 7.109], [8.149, 4.062, 5.499], [8.451, 0.153, 7.373], [8.473, 1.536, 8.242], [9.916, 8.015, 10.543], [3.705, 0.224, 9.532], [7.405, 5.312, 7.653], [1.464, 8.41, 9.218], [3.285, 7.091, 7.873], [7.002, 2.208, 8.311], [9.685, 7.836, 5.457], [4.796, 9.366, 12.08], [8.072, 5.02, 10.71], [7.932, 6.455, 9.915], [2.229, 7.176, 12.02], [9.175, 2.484, 12.2], [3.567, 8.396, 14.609], [1.749, 2.052, 10.95], [9.045, 1.271, 9.71], [0.639, 0.911, 11.23], [4.376, 4.826, 8.232], [2.08, 2.999, 13.808], [3.88, 6.039, 10.31], [2.597, 2.497, 12.258], [0.31, 4.444, 9.427], [0.984, 4.418, 7.988], [2.76, 1.543, 9.774], [3.945, 6.985, 13.91], [9.368, 2.627, 7.482], [8.961, 10.359, 11.938], [7.318, 6.586, 5.326], [1.026, 5.926, 5.731], [5.529, 4.662, 5.871], [1.419, 9.997, 19.633], [3.917, 6.337, 21.953], [6.404, 1.091, 23.712], [3.917, 9.837, 21.955], [6.679, 2.589, 19.799], [6.447, 6.338, 21.755], [1.2, 6.333, 21.776], [5.74, 4.522, 19.983], [6.403, 4.589, 23.71], [3.605, 1.083, 23.773], [5.324, 1.183, 20.032], [8.844, 8.085, 23.776], [1.159, 4.584, 23.732], [6.404, 8.094, 23.705], [9.174, 2.83, 21.961], [2.916, 5.584, 16.11], [6.645, 9.851, 19.602], [4.258, 8.183, 17.979], [5.264, 8.115, 20.044], [0.052, 9.84, 18.159], [4.159, 5.103, 12.505], [6.446, 9.844, 21.751], [2.456, 6.334, 23.356], [7.868, 1.008, 19.961], [1.388, 6.203, 19.617], [9.509, 4.46, 18.069], [10.291, 1.082, 22.256], [9.245, 1.106, 18.28], [7.697, 9.835, 23.34], [5.534, 9.758, 17.985], [1.201, 9.835, 21.775], [7.555, 6.365, 14.382], [10.367, 4.575, 20.08], [2.456, 2.833, 23.355], [8.03, 5.742, 18.511], [10.288, 4.582, 22.258], [8.085, 9.898, 18.087], [7.697, 6.335, 23.342], [2.456, 9.834, 23.356], [9.173, 9.833, 21.959], [3.072, 6.762, 18.872], [0.0, 1.081, 20.128], [6.448, 2.833, 21.753], [1.306, 2.768, 19.721], [5.69, 4.806, 15.665], [8.04, 2.965, 18.334], [7.696, 2.832, 23.342], [3.604, 8.084, 23.772], [5.035, 4.587, 22.236], [4.018, 5.012, 14.591], [6.527, 6.451, 19.618], [1.201, 2.829, 21.774], [3.919, 2.836, 21.957], [9.279, 8.148, 18.354], [7.33, 5.905, 16.262], [5.72, 6.618, 17.766], [5.034, 8.088, 22.234], [5.036, 1.087, 22.236], [7.65, 10.5, 14.207], [1.16, 8.086, 23.733], [8.843, 4.582, 23.774], [0.168, 6.322, 17.939], [10.29, 8.085, 22.258], [2.416, 1.248, 19.218], [0.248, 2.798, 18.014], [2.655, 9.292, 18.309], [1.16, 1.086, 23.733], [8.846, 1.081, 23.774], [2.41, 4.39, 19.655], [9.174, 6.334, 21.964], [3.603, 4.586, 23.771], [9.415, 1.084, 16.362], [4.076, 9.563, 13.537], [1.986, 8.571, 14.909], [0.297, 8.047, 20.051], [0.942, 6.448, 15.467], [6.734, 4.213, 10.786], [0.611, 5.59, 12.196], [4.08, 4.129, 17.77], [7.856, 8.063, 19.782], [0.915, 2.014, 14.281], [9.082, 2.055, 14.412], [6.959, 9.518, 16.112], [0.643, 8.849, 12.142], [8.327, 7.696, 16.651], [1.671, 0.433, 16.156], [4.673, 3.8, 10.778], [10.104, 7.109, 13.621]]}, "structure_after_r2SCAN": {"cell_angstrom": [10.5, 10.5, 29.0], "elements": "Si Si Si O O Si O Si O O O O O Si O Si O Si O O O Si O O Si O O O O O Si Si Si O Si Si O Si O O O O Si O Si O O O O O Si Si O O O Si Si O O O Si O O Si O O O O O O O O Hf O O O Hf O O O O O O O O O O O Hf Hf O O O O Hf O Hf Hf Hf Hf Hf O O O O Hf O Hf O Hf Hf O O O O Hf O O Hf O Hf Hf Hf O O Hf Hf O Hf Hf O O O O Hf O O O O O O O O O O O O Ca O Ca Ra O O Ca Ca Ca O Ra Ca O", "tags": "1000001001111010101000100000111111001100000110100011111111101111011010001222122122122221111112211121212112121222112111222112211122122121112212211111111111111111", "positions_angstrom": [[3.811, 6.51, 11.991], [4.351, 6.326, 8.808], [2.448, 8.462, 7.959], [2.838, 4.144, 6.119], [7.627, 9.33, 5.261], [5.653, 1.527, 7.708], [5.131, 0.804, 9.045], [7.677, 0.293, 5.955], [6.146, 0.677, 6.389], [3.49, 2.892, 14.759], [7.898, 8.067, 12.72], [1.525, 4.38, 13.963], [4.97, 7.677, 11.725], [7.079, 5.138, 6.061], [6.26, 9.985, 12.052], [1.261, 4.443, 6.368], [1.15, 3.384, 10.416], [0.442, 7.311, 6.309], [3.869, 9.924, 10.967], [1.574, 8.473, 6.575], [0.241, 3.421, 5.567], [9.214, 2.897, 5.884], [8.752, 5.494, 12.12], [8.537, 1.519, 5.224], [8.112, 7.9, 5.891], [5.745, 7.101, 8.649], [7.882, 7.853, 7.512], [10.353, 6.924, 7.76], [9.286, 4.224, 9.819], [4.378, 8.378, 15.986], [0.231, 7.329, 9.368], [9.489, 1.148, 11.272], [8.635, 6.727, 13.231], [0.774, 5.87, 9.949], [7.291, 6.694, 8.501], [4.309, 4.074, 6.797], [9.09, 4.336, 16.242], [7.719, 9.674, 12.735], [3.362, 9.729, 8.307], [4.557, 2.524, 7.109], [8.149, 4.062, 5.499], [8.451, 0.153, 7.373], [8.473, 1.536, 8.242], [9.943, 7.95, 10.565], [3.744, 0.179, 9.562], [7.405, 5.312, 7.653], [1.483, 8.372, 9.227], [3.285, 7.091, 7.873], [7.002, 2.208, 8.311], [9.685, 7.836, 5.457], [4.837, 9.229, 12.094], [8.098, 4.991, 10.692], [7.937, 6.429, 9.911], [2.28, 7.039, 12.061], [9.252, 2.313, 12.299], [3.583, 8.195, 14.583], [1.736, 1.983, 11.003], [9.042, 1.288, 9.714], [0.644, 0.808, 11.179], [4.376, 4.826, 8.232], [2.055, 2.844, 13.954], [3.9, 5.988, 10.307], [2.481, 2.391, 12.371], [0.333, 4.402, 9.436], [0.984, 4.418, 7.988], [2.827, 1.499, 9.88], [4.067, 6.818, 13.873], [9.368, 2.627, 7.482], [8.948, 10.212, 11.81], [7.318, 6.586, 5.326], [1.026, 5.926, 5.731], [5.529, 4.662, 5.871], [1.664, 9.648, 19.685], [4.222, 5.946, 22.039], [6.709, 0.7, 23.798], [4.222, 9.446, 22.041], [6.858, 2.224, 19.878], [6.752, 5.947, 21.841], [1.505, 5.942, 21.862], [5.973, 4.158, 20.075], [6.708, 4.198, 23.796], [3.91, 0.692, 23.859], [5.571, 0.744, 20.14], [9.149, 7.694, 23.862], [1.464, 4.193, 23.818], [6.709, 7.703, 23.791], [9.479, 2.439, 22.047], [3.144, 5.508, 16.053], [6.9, 9.437, 19.688], [4.516, 7.826, 17.928], [5.537, 7.732, 20.134], [0.363, 9.536, 18.164], [4.151, 4.937, 12.471], [6.751, 9.453, 21.837], [2.761, 5.943, 23.442], [8.09, 0.66, 20.012], [1.7, 5.816, 19.673], [9.736, 4.118, 18.124], [10.596, 0.691, 22.342], [9.437, 0.767, 18.393], [8.002, 9.444, 23.426], [5.906, 9.305, 17.984], [1.506, 9.444, 21.861], [7.729, 6.227, 14.454], [10.626, 4.186, 20.151], [2.761, 2.442, 23.442], [8.334, 5.477, 18.592], [10.594, 4.191, 22.344], [8.44, 9.45, 18.332], [8.002, 5.944, 23.429], [2.761, 9.444, 23.442], [9.478, 9.442, 22.045], [3.365, 6.356, 18.869], [0.265, 0.718, 20.249], [6.754, 2.442, 21.839], [1.514, 2.409, 19.774], [5.904, 4.608, 15.613], [8.286, 2.695, 18.54], [8.002, 2.44, 23.428], [3.909, 7.693, 23.858], [5.34, 4.196, 22.322], [4.22, 4.844, 14.584], [6.773, 6.087, 19.695], [1.506, 2.438, 21.86], [4.224, 2.445, 22.043], [9.56, 7.736, 18.496], [7.568, 5.651, 16.304], [6.014, 6.279, 17.799], [5.339, 7.697, 22.32], [5.342, 0.696, 22.322], [7.845, 10.356, 14.169], [1.465, 7.695, 23.819], [9.148, 4.19, 23.86], [0.471, 5.912, 18.014], [10.595, 7.694, 22.344], [2.623, 0.925, 19.171], [0.423, 2.39, 18.051], [3.006, 8.933, 18.502], [1.466, 0.695, 23.819], [9.152, 0.69, 23.86], [2.658, 4.001, 19.71], [9.479, 5.943, 22.05], [3.908, 4.195, 23.857], [9.024, 0.78, 16.516], [4.081, 9.395, 13.538], [2.003, 8.355, 14.848], [0.591, 7.682, 20.115], [1.058, 6.248, 15.475], [6.763, 4.179, 10.779], [0.696, 5.426, 12.218], [4.308, 3.95, 17.766], [8.12, 7.65, 19.936], [1.017, 1.77, 14.536], [9.206, 1.89, 14.547], [7.621, 9.454, 16.198], [0.7, 8.703, 12.201], [8.721, 7.371, 16.716], [2.216, 0.19, 16.304], [4.708, 3.772, 10.672], [10.194, 6.988, 13.595]]}, "run_times": ["melt and quench of 2 cells with the learned potential PET-MAD, 64 runs (160 atoms): 3,443 to 6,582 s each on 4 vCPUs (AMD EPYC, Intel Xeon).", "r²SCAN relaxation, 127 runs (160 atoms): 231 to 2,718 s each on 16 vCPUs (AMD EPYC, Intel Xeon).", "HSE06 single point, 4 runs (160 atoms): 812 to 946 s each on 16 vCPUs (Intel Xeon)."]}